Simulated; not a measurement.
{"formula": "CsGa2H3P2O10", "space_group": "P2_1/c", "property": "band gap", "method": {"name": "HSE06, without phonons or spin–orbit coupling, but for the values that name the coupling", "program": "dft"}, "notes": ["HSE06's band edges were sought on its k-mesh, at points where the ground state's bands lie at or near their edges, and where its own levels pointed to a narrower gap. So a place that symmetry doesn't fix is usually taken from those bands, and is only rough.", "Coordinates of k are in the reciprocal axes of the conventional cell."], "values": {"band_gap_eV": 6.54, "gap_type": "indirect, but nearly direct", "valence_top_at": "near k = (0, 0.2, 0)", "conduction_bottom_at": "Γ", "least_direct_gap_eV": 6.55, "least_direct_gap_at": "Γ", "band_gap_with_spin_orbit_eV": 6.55}, "structure": {"cell": {"a": 4.519, "b": 5.994, "c": 16.068, "beta": 93.23}, "sites": [["Cs", "2a", 0, 0, 0], ["Ga", "4e", 0.0025, 0.1382, 0.747], ["H", "2d", 0.5, 0, 0.5], ["H", "4e", 0.3857, 0.6116, 0.3184], ["P", "4e", 0.4558, 0.6173, 0.1437], ["O", "4e", 0.1709, 0.6086, 0.3139], ["O", "4e", 0.246, 0.1135, 0.3009], ["O", "4e", 0.2877, 0.6726, 0.6675], ["O", "4e", 0.288, 0.0991, 0.66], ["O", "4e", 0.4698, 0.1403, 0.4477]], "relaxed_in": "r²SCAN", "starting_structure": "a calculated one from the Open Quantum Materials Database"}, "ground_state": {"method": "r²SCAN", "program": "dft", "energy_above_hull_meV_per_atom": 0, "band_gap_eV": 5.33, "magnetic_order": "none"}, "notes_on_the_results": {"notes": ["At their nearest, the two edges' k-points lie 0.21 Å⁻¹ apart.", "The gap with spin–orbit coupling is HSE06's, plus the 0.01 eV that the coupling adds to the gap in r²SCAN on this structure."], "on_the_method": {"known_error": "In our tests on 19 crystals other than halides to which it gave over 6 eV, HSE06 missed the measured gap, mostly an edge of absorption, by 0.65 eV on average, and was usually too narrow."}}, "run_times": {"this_property": ["HSE06 single point with band energies (36 atoms, 18 k-points, bands at 7 k-points): 39 s on 16 vCPUs (Intel Xeon).", "r²SCAN+SOC single point with band energies (36 atoms, 24 k-points, with a search for the band edges over many further k-points): 18 s on 16 vCPUs (Intel Xeon).", "Together these used 15 vCPU-minutes.", "Of these, the runs added for a study of the band edges with spin–orbit coupling (methods run: r²SCAN+SOC) used 4.8 vCPU-minutes.", "A calculation may also rest on runs that weren't added for it."]}}